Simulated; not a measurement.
{"formula": "SiS2", "space_group": "P2_1/c", "property": "phonon spectrum", "method": {"name": "harmonic phonons by finite displacements in r²SCAN+rVV10", "program": "The DFT code for the forces and phonopy 4.13 for the interpolation, with our own scripts for the force constants and sums", "known_error": "In our tests of r²SCAN on insulators without moments, the highest optical frequency at Γ, without any longitudinal shift, was typically 1.3% from the measured one (91 crystals) and the entropy at 298 K 1.2% (62), with nine in ten within about 6 and 4%, but one soft polar mode was 30% too low."}, "notes": ["The force constants are from frozen waves at 8 distinct wavevectors, on a superlattice that is at least 11 Å across.", "The LO–TO splitting is from Born charges and ε∞ found by perturbation theory with r²SCAN.", "The optical frequencies at Γ are without the shift of the longitudinal modes.", "The sums over the modes are given whether or not the crystal survives to each temperature, and leave out anharmonicity and thermal expansion.", "An instability between the calculated wavevectors could be missed, as could a weak one to a uniform strain.", "The Debye temperature is that of a Debye spectrum with the same mean frequency, and can lie far from the usual one, which rests on the sound waves.", "Wavevectors q are in the reciprocal axes of the conventional cell.", "The remaining notes are on the crystal's structure and ground state.", "The gap in r²SCAN+rVV10 is typically 20 to 30% too narrow, by our tests."], "caution": "Some of these results are doubtful; see the notes after them.", "structure": {"cell": {"a": 6.192, "b": 7.814, "c": 5.843, "beta": 103.78}, "sites": [["Si", "4e", 0.1223, 0.1352, 0.1171], ["S", "4e", 0.2286, 0.6065, 0.5115], ["S", "4e", 0.2521, 0.1412, 0.4903]], "relaxed_in": "r²SCAN+rVV10", "starting_structure": "a calculated one from the Materials Project"}, "values": {"has_imaginary_modes": false, "highest_frequency_cm-1": 623, "optical_frequencies_at_gamma_cm-1": [83, 99, 117, 121, 122, 125, 148, 148, 172, 180, 183, 205, 226, 233, 258, 273, 304, 350, 387, 407, 424, 435, 439, 480, 480, 487, 525, 536, 548, 583, 588, 590, 603], "highest_longitudinal_frequency_at_gamma_cm-1": 623, "frequencies_at_zone_boundary_cm-1": {"q = (1/2, 0, 0)": [25, 38, 63, 79, 100, 118, 120, 129, 129, 148, 154, 170, 172, 180, 204, 227, 229, 259, 274, 299, 351, 387, 408, 423, 434, 438, 479, 481, 487, 525, 529, 549, 585, 588, 597, 621], "q = (0, 1/2, 0)": [45, 45, 66, 66, 87, 87, 110, 110, 139, 139, 170, 170, 199, 199, 209, 209, 232, 232, 291, 291, 369, 369, 419, 419, 437, 437, 480, 480, 519, 519, 559, 559, 577, 577, 607, 607], "q = (1/2, 1/2, 0)": [50, 50, 72, 72, 91, 91, 116, 116, 138, 138, 165, 165, 198, 198, 206, 206, 236, 236, 290, 290, 367, 367, 419, 419, 436, 436, 480, 480, 517, 517, 542, 542, 577, 577, 614, 614], "q = (0, 0, 1/2)": [59, 59, 91, 91, 106, 106, 125, 125, 138, 138, 171, 171, 190, 190, 214, 214, 238, 238, 263, 263, 368, 368, 415, 415, 437, 437, 483, 483, 531, 531, 557, 557, 580, 580, 608, 608], "q = (1/2, 1/2, 1/2)": [64, 64, 85, 85, 93, 93, 129, 129, 150, 150, 170, 170, 174, 174, 223, 223, 234, 234, 266, 266, 369, 369, 416, 416, 438, 438, 483, 483, 528, 528, 550, 550, 597, 597, 599, 599], "q = (0, 1/2, 1/2)": [65, 65, 84, 84, 95, 95, 131, 131, 152, 152, 170, 170, 176, 176, 221, 221, 234, 234, 264, 264, 368, 368, 415, 415, 437, 437, 483, 483, 527, 527, 548, 548, 596, 596, 598, 598], "q = (1/2, 0, 1/2)": [70, 70, 88, 88, 113, 113, 122, 122, 133, 133, 169, 169, 188, 188, 212, 212, 239, 239, 262, 262, 371, 371, 415, 415, 437, 437, 483, 483, 531, 531, 554, 554, 583, 583, 611, 611]}, "dispersion_cm-1": {"(ζ, 0, 0)": {"ζ = 0": [0, 0, 0, 83, 99, 117, 121, 122, 125, 148, 148, 172, 180, 183, 205, 227, 233, 258, 273, 304, 351, 387, 407, 424, 435, 439, 480, 480, 487, 525, 536, 554, 583, 588, 590, 621], "ζ = 1/4*": [17, 26, 44, 81, 100, 119, 121, 123, 128, 148, 151, 170, 176, 182, 204, 227, 231, 259, 273, 302, 351, 387, 407, 424, 435, 439, 479, 481, 487, 525, 533, 551, 585, 587, 593, 621], "ζ = 1/2": [25, 38, 63, 79, 100, 118, 120, 129, 129, 148, 154, 170, 172, 180, 204, 227, 229, 259, 274, 299, 351, 387, 408, 423, 434, 438, 479, 481, 487, 525, 529, 549, 585, 588, 597, 621]}, "(0, ζ, 0)": {"ζ = 0": [0, 0, 0, 83, 99, 117, 121, 122, 125, 148, 148, 175, 180, 183, 205, 226, 233, 258, 273, 304, 350, 391, 407, 424, 435, 439, 480, 480, 515, 536, 548, 553, 588, 590, 599, 603], "ζ = 1/4*": [23, 35, 36, 77, 96, 100, 115, 119, 132, 144, 155, 179, 185, 189, 205, 222, 231, 246, 282, 300, 356, 383, 412, 423, 435, 438, 480, 480, 516, 528, 554, 556, 581, 584, 603, 606], "ζ = 1/2": [45, 45, 66, 66, 87, 87, 110, 110, 139, 139, 170, 170, 199, 199, 209, 209, 232, 232, 291, 291, 369, 369, 419, 419, 437, 437, 480, 480, 519, 519, 559, 559, 577, 577, 607, 607]}, "(0, 0, ζ)": {"ζ = 0": [0, 0, 0, 83, 99, 117, 121, 122, 126, 148, 148, 172, 180, 183, 205, 232, 233, 258, 273, 304, 350, 387, 407, 424, 435, 439, 480, 487, 525, 531, 536, 560, 583, 588, 590, 610], "ζ = 1/4*": [28, 48, 74, 89, 102, 105, 124, 126, 132, 152, 152, 167, 181, 193, 201, 229, 234, 255, 256, 292, 357, 379, 410, 421, 436, 438, 481, 485, 529, 531, 544, 559, 578, 592, 600, 605], "ζ = 1/2": [59, 59, 91, 91, 106, 106, 125, 125, 138, 138, 171, 171, 190, 190, 214, 214, 238, 238, 263, 263, 368, 368, 415, 415, 437, 437, 483, 483, 531, 531, 557, 557, 580, 580, 608, 608]}}, "density_of_states": {"bin_width_cm-1": 40, "percent_of_modes": [2, 7, 10, 11, 10, 9, 5, 2, 1, 5, 11, 0, 7, 10, 6, 5]}, "mean_frequency_cm-1": 308, "mean_frequency_by_element_cm-1": {"Si": 393, "S": 265}, "debye_temperature_of_the_mean_frequency_K": 590, "widest_gap_cm-1": 46, "branch_groups": [{"branches": 20, "range_cm-1": [0, 304], "kinetic_energy_percent": {"S": 77, "Si": 23}}, {"branches": 2, "range_cm-1": [350, 391], "kinetic_energy_percent": {"S": 96}}, {"branches": 2, "range_cm-1": [407, 424], "kinetic_energy_percent": {"S": 95}}, {"branches": 2, "range_cm-1": [434, 439], "kinetic_energy_percent": {"Si": 54, "S": 46}}, {"branches": 6, "range_cm-1": [479, 560], "kinetic_energy_percent": {"Si": 60, "S": 40}}, {"branches": 4, "range_cm-1": [576, 623], "kinetic_energy_percent": {"Si": 65, "S": 35}}], "zero_point_energy_meV_per_atom": 57.2, "vibrational_free_energy_meV_per_atom": {"50 K": 57, "100 K": 54, "200 K": 42, "298 K": 21, "600 K": -79, "1000 K": -269}, "vibrational_entropy_J_per_K_mol_atoms": {"50 K": 2.5, "100 K": 7.3, "200 K": 16.3, "298 K": 23.7, "600 K": 39.2, "1000 K": 51.4}, "isochoric_heat_capacity_J_per_K_mol_atoms": {"50 K": 4.5, "100 K": 9.7, "200 K": 16.6, "298 K": 20.1, "600 K": 23.5, "1000 K": 24.4}, "isochoric_specific_heat_at_298_K_J_per_g_K": 0.655, "mean_on_site_force_constant_N_per_m": {"Si": 316, "S": 184}, "rms_displacement_along_one_axis_at_298_K_Å": null, "rms_displacement_along_one_axis_at_0_K_Å": {"Si": 0.052, "S": 0.058}, "rms_displacement_by_axis_at_298_K_Å": null}, "measured": ["Measured on SiS2 (Ibam): heat capacity 61.62 J/(mol K), or 20.54 J/(K·mol of atoms) (298.15 K, adiabatic calorimetry).", "Measured on SiS2 (Ibam): heat capacity 77.5 J/(mol K) (298 K).", "Measured on SiS2 (bulk chain structure of edge-sharing tetrahedra, Ibam): highest zone-centre phonon 630 cm⁻¹ (Raman).", "Measured on SiS2 (Ibam): standard entropy 80.3 J/(mol K), or 26.8 J/(K·mol of atoms) (298 K).", "Measured on SiS2 (Ibam): standard entropy 80 J/(mol K).", "Measured on SiS2 (Ibam): standard entropy 26.7 J/(K·mol of atoms)."], "ground_state": {"method": "r²SCAN+rVV10", "program": "dft", "energy_above_hull_meV_per_atom": 0, "magnetic_order": "none"}, "notes_on_the_results": {"notes": ["The zone's boundary is listed only where a wave doubles the cell. The softest mode there has 69% of its kinetic energy on S and 31% on Si, and moves the atoms mostly along c.", "In the interpolation, a few waves near zero frequency give 32% of the atoms' mass-weighted mean square displacement when warm. So the displacements at 298 K are unsettled and may be far off, and those at 0 K and the sums at 50 to 200 K are less sure than the rest.", "The displacements at 0 K are rough, since they rest on long waves that slide layers, chains or molecules past one another.", "The dispersion's lines are in the reciprocal axes of the conventional cell, and run from Γ up to the wave that doubles the primitive cell. A point with * is interpolated, which is least sure for the lowest branches, and can make a real mode imaginary. At ζ = 0 the longitudinal modes have their shift for that direction. Here the interpolation may well make the lowest modes too soft."]}, "run_times": {"this_property": ["r²SCAN+rVV10 single point (12 atoms, 64 k-points): 10 s on 4 vCPUs (AMD EPYC).", "r²SCAN+rVV10 single point, 81 runs: from 5 s (12 atoms, 64 k-points) to 18 s (24 atoms, 32 k-points) on 16 vCPUs (AMD EPYC), summing to 13 min.", "r²SCAN DFPT permittivity and Born charges with their ground state (12 atoms, 36 k-points, further k-points of its own for the field's response): 23 s on 4 vCPUs (AMD EPYC 9R45).", "phonopy, phonon spectrum and thermal properties from given force constants (12 atoms): 4 s on 4 vCPUs (AMD EPYC).", "phonopy, phonon density of states from given force constants (12 atoms): 2 s on 4 vCPUs (AMD EPYC).", "phonopy, phonon dispersion from given force constants (12 atoms): 1 s on 4 vCPUs (AMD EPYC).", "Together these used 3.4 vCPU-hours."]}}